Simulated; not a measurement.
{"formula": "TiCuAs2", "space_group": "P4/nmm", "property": "electric field gradients and quadrupole couplings", "method": {"name": "r²SCAN", "program": "dft", "known_error": "In our tests on 74 crystals, 83 quadrupole couplings of various elements lay typically 10% from the measured ones, and within 25% four times in five, though small ones can be far off."}, "notes": ["The gradients are for atoms at rest. Vzz is the tensor's principal value of largest size. A coupling is the size of eQVzz/h, for the isotope's tabulated quadrupole moment Q (Stone, IAEA, INDC(NDS)-0833, 2021). A site's number counts its element's sites in the structure's order."], "caution": "Some of these results are doubtful; see the notes after them.", "values": {"sites": {"Ti": {"Vzz_1e21_V_per_m2": -0.82, "asymmetry": 0.0, "isotope": "49Ti", "quadrupole_coupling_size_MHz": 4.89, "highest_NQR_line_MHz": 1.05}, "Cu": {"Vzz_1e21_V_per_m2": 0.89, "asymmetry": 0.0, "Vzz_axis": "along c", "isotope": "63Cu", "quadrupole_coupling_size_MHz": 4.75, "highest_NQR_line_MHz": 2.38}, "As1": {"Vzz_1e21_V_per_m2": -17.4, "asymmetry": 0.0, "isotope": "75As", "quadrupole_coupling_size_MHz": 131, "highest_NQR_line_MHz": 65.3}, "As2": {"Vzz_1e21_V_per_m2": 4.14, "asymmetry": 0.0, "isotope": "75As", "quadrupole_coupling_size_MHz": 31.1, "highest_NQR_line_MHz": 15.6}}}, "structure": {"origin_choice": 2, "cell": {"a": 3.684, "c": 9.18}, "sites": [["Ti", "2c", 0.25, 0.25, 0.2859], ["Cu", "2a", 0.75, 0.25, 0], ["As", "2b", 0.75, 0.25, 0.5], ["As", "2c", 0.25, 0.25, 0.8165]], "relaxed_in": "r²SCAN", "starting_structure": "a calculated one from the Alexandria database"}, "ground_state": {"method": "r²SCAN", "program": "dft", "energy_above_hull_meV_per_atom": 82, "magnetic_order": "none"}, "notes_on_the_results": {"notes": ["By Löwdin's projections, Cu's d orbitals hold 9.75 electrons, and dxy + dx²−y² − (dxz + dyz)/2 − dz² is +0.02, with z along the axis of Vzz. These counts move charge from anions to cations, so they compare only between sites with like neighbours, and to about 0.03 electron. A positive imbalance makes Vzz more positive, but uneven p orbitals, which aren't counted, often outweigh it.", "At Ti, As1 and As2, a coarser mesh of k-points may change the gradient by up to a quarter, or by 0.04 × 10²¹ V/m² where it is small."]}, "run_times": {"this_property": ["r²SCAN single point with electric field gradients (8 atoms, 3,072 k-points): 31 s on 16 vCPUs (Intel Xeon).", "r²SCAN single point with electric field gradients (8 atoms, 1,440 k-points): 45 s on 4 vCPUs (Intel Xeon).", "r²SCAN single point (8 atoms, 726 k-points): 14 s on 4 vCPUs (AMD EPYC).", "Together these used 12 vCPU-minutes."]}}